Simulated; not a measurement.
{"formula": "Ba2BiMnS5", "space_group": "Cmc2_1", "property": "a calculation that gave no result", "of": {"calculation": "the electrons' response", "settings": {"functional": "hse06"}}, "method": {"name": "the electrons' response in HSE06, for the crystal as relaxed in r²SCAN+rVV10", "program": "dft"}, "notes": ["The remaining notes are on the crystal's structure and ground state.", "Without spin–orbit coupling, the gap in r²SCAN+rVV10 of a compound of Pb, Bi or Po can be far wider than the real one, as it is in PbTe and Bi₂Te₃.", "r²SCAN+rVV10 can choose the wrong magnetic order, or give one to a crystal that really has none."], "caution": "The crystal's structure or ground state is in some doubt; see the notes after the results.", "structure": {"cell": {"a": 4.206, "b": 17.775, "c": 12.738}, "sites": [["Ba", "4a", 0, 0.1173, 0], ["Ba", "4a", 0, 0.1327, 0.3562], ["Bi", "4a", 0, 0.1993, 0.6603], ["Mn", "4a", 0, 0.4523, 0.2642], ["S", "4a", 0, 0.0198, 0.6947], ["S", "4a", 0, 0.2971, 0.0168], ["S", "4a", 0, 0.3232, 0.3167], ["S", "4a", 0, 0.3437, 0.6764], ["S", "4a", 0, 0.4932, 0.9206]], "relaxed_in": "r²SCAN+rVV10", "starting_structure": "a calculated one from the Alexandria database"}, "ground_state": {"method": "r²SCAN+rVV10", "program": "dft", "energy_above_hull_meV_per_atom": 43, "magnetic_order": "antiferromagnetic"}, "notes_on_the_results": {"notes": ["It was stopped before it finished.", "The remaining notes are on the crystal's structure and ground state.", "Against the structure on which the magnetic orders were first compared, the lowest one's relaxation shifts atoms by up to 0.09 Å.", "The ground state's band edges weren't searched for again with spin–orbit coupling, so its gap with that may be too wide."]}, "run_times": {"this_calculation": ["HSE06 single point (36 atoms, 8 k-points, spin-polarised): 2.6 min on 16 vCPUs (Intel Xeon).", "HSE06 DFPT permittivity and Born charges with their ground state, unfinished (36 atoms, 8 k-points, spin-polarised): 10 h on 32 vCPUs (Intel Xeon).", "Together these used 321 vCPU-hours."]}}